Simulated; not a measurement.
{"material": "amorphous Sn₅₄Zr₂₉Zn₁₀Ga₇ oxide", "family": "amorphous oxide semiconductors", "design": {"base": "Sn", "second": "Zr", "second_percent": 29, "third": "Zn", "third_percent": 10, "fourth": "Ga", "fourth_percent": 7}, "nominal_atomic_percent": {"Ga": 2.44, "O": 65.1, "Sn": 18.85, "Zn": 3.49, "Zr": 10.12}, "method": "The learned potential PET-MAD-S 1.6 cooled 6 melts of about 100 atoms (starting temperature 3600 to 4300 K) at 79 to 94 K/ps, with its pressure corrected to DFT's, to 45% of their starting temperature, and then to 300 K in a few ps. r²SCAN+rVV10 then relaxed each glass's atoms and volume at 0 K. Springs kept the hot anions from pairing. So fast a quench leaves more disorder than a real glass has, and the composition may really crystallise or unmix. VASP then calculated the cells in r²SCAN+rVV10 at one k-point, without spin. A cell counts as relaxed if no force is over 0.15 eV/Å. A learned potential proposes how the ions follow a strain or a field, and directions in which it slides are pinned. That can leave one cell's modulus a fifth too high. The moduli are Voigt's averages, an upper bound. Neighbours are counted within 1.32 times the cation's usual distance to its three nearest anions, and their means are over the cations. The mean bond length averages each kind of bond's median. The formation energy is from the elements' crystals and molecules, whose runs had their own cutoff and k-meshes, with no correction. The electrons' responses are plain r²SCAN's. ε∞ is from our DFT code, by perturbation theory on a 3×3×3 mesh, with the cells as VASP had relaxed them. The ions' part of κ is VASP's, with Born charges from a finite field at one k-point. The spectrum is VASP's, of independent electrons on a 3×3×3 mesh, with the empty bands raised by HSE06's shift. Tauc's line is fitted where α is 30,000 to 200,000 per cm, and no gap is given where it ends well below the cells' lowest transitions. The index is at 633 nm, from our DFT code's ε∞, with that spectrum's dispersion.", "check_against_measurements": {"summary": "Against measurements on dense films and bulk glasses of oxides and oxynitrides, this method's mean error, and its root-mean-square error in a change, were: density 1% low and 5% (45 cases); Young's modulus 18% low and 21% (29 cases); index 1% high and 3% (34 cases); dielectric constant κ 3% low and 37% (76 cases); Tauc gap 13% low and 23% (31 cases, and 1 with no value). Over amorphous materials of all sorts, they were 1% high and 2% for 50 bond lengths, and 1% high and 13% for 53 coordination numbers. No formation energy or thermal conductivity was compared. Those cases had ε∞ from VASP's finite field at one k-point, so the index and κ with our DFT code's ε∞ haven't been compared with measurements.", "properties": {"density": {"bar": "met", "least_change_taken_as_resolved": "12%"}, "Young's modulus": {"bar": "missed, with an error in a change of 21% (23% among films), against a bar of 11% and 64% for predicting no change", "least_change_taken_as_resolved": "26%"}, "refractive index": {"bar": "missed, with an error in a change of 4.1% among films, against a bar of 3.5% and 19% for predicting no change", "least_change_taken_as_resolved": "7%"}, "dielectric constant κ": {"bar": "missed, with an error in a change of 37% (45% among films), against a bar of 15% and 90% for predicting no change", "least_change_taken_as_resolved": "57%"}, "mean bond length": {"bar": "missed, with an error in a change of 2.7% among films, against a bar of 2% and 22% for predicting no change", "least_change_taken_as_resolved": "4%"}, "mean coordination number": {"bar": "missed, with an error in a change of 13% (15% among films), against a bar of 10% and 69% for predicting no change", "least_change_taken_as_resolved": "17%"}}}, "density_g_per_cm3": {"mean": 6.033, "standard_error": 0.067, "cells": 6}, "youngs_modulus_gpa": {"mean": 133.43, "standard_error": 4.794, "cells": 6}, "refractive_index": {"mean": 2.096, "standard_error": 0.013, "cells": 4}, "static_dielectric_constant": {"mean": 15.458, "standard_error": 0.476, "cells": 4}, "mean_coordination": {"mean": 5.761, "standard_error": 0.067, "cells": 6}, "mean_bond_length_angstrom": {"mean": 2.069, "standard_error": 0.004, "cells": 6}, "formation_energy_ev_per_atom": {"mean": -2.321, "standard_error": 0.015, "cells": 6}, "reuss_lower_bound_on_youngs_modulus_gpa": 126.495, "neighbours": {"Ga": {"O": {"number": 4.643, "median_distance_angstrom": 1.889}}, "O": {"Ga": {"number": 0.167, "median_distance_angstrom": 1.889}, "Sn": {"number": 1.656, "median_distance_angstrom": 2.055}, "Zn": {"number": 0.251, "median_distance_angstrom": 2.017}, "Zr": {"number": 1.013, "median_distance_angstrom": 2.136}}, "Sn": {"O": {"number": 5.717, "median_distance_angstrom": 2.055}}, "Zn": {"O": {"number": 4.667, "median_distance_angstrom": 2.017}}, "Zr": {"O": {"number": 6.475, "median_distance_angstrom": 2.136}}}, "notes_on_the_results": {"remarks": ["HSE06's highest filled and lowest empty levels at Γ, which may be a defect's, lie 3.15, 3.41, 3.38, 3.07 eV apart in the cells. It puts the six levels on each side of the gap 1.15 eV further apart, on average, than r²SCAN does.", "No Tauc gap is given, since the fitted line ends below the cells' lowest transitions.", "The cells' own indices are 2.068, 2.094, 2.092, 2.129, and those cells' mean density is 5.971 g/cm³."]}, "run_times": ["r²SCAN response to a field in our DFT code, 4 runs (98 to 100 atoms): 26 to 35 s each on one H100."]}